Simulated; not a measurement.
{"formula": "Ti5Sn2P2", "space_group": "Cmce", "property": "plasma frequency and Fermi velocity", "method": {"name": "r²SCAN", "program": "The DFT code and BoltzTraP2 26.3.1", "known_error": "In our tests on 28 metals, its plasma frequencies missed the measured ones by 13% in the median and were mostly too high, most of all in the magnets Fe and FeSn, at 1.7 and 2.6 times the measured."}, "notes": ["BoltzTraP2 interpolated the bands from 290 irreducible k-points. The sums over the Fermi surface are at 300 K, without spin–orbit coupling. The plasma frequency is Drude's, unscreened. All electrons are taken to have one mean free path λ, which isn't calculated. Correlations that make electrons heavier are left out.", "The remaining notes are on the crystal's structure and ground state.", "r²SCAN puts grey tin, the reference for Sn, about 0.1 eV per atom too far below white tin, the metal (against the real difference in Mehl et al., arXiv:2010.07168). So a metal's formation energy can be about 0.1 eV too high for each Sn atom, as our fit to measured intermetallics also finds, with a wide scatter. That changes its energy above the hull only where elemental Sn is a competing phase."], "structure": {"cell": {"a": 13.455, "b": 6.829, "c": 6.703}, "sites": [["Ti", "4a", 0, 0, 0], ["Ti", "16g", 0.1116, 0.159, 0.3355], ["Sn", "8d", 0.2152, 0, 0], ["P", "8f", 0, 0.1346, 0.6335]], "relaxed_in": "r²SCAN", "starting_structure": "a calculated one from the Alexandria database"}, "values": {"plasma_frequency_eV": 1.89, "rms_fermi_velocity_1e5_m_per_s": 2.66, "resistivity_times_mean_free_path_1e-16_ohm_m2": 39.8, "lowest_plasma_frequency_eV": 1.84, "highest_plasma_frequency_eV": 1.93, "resistivity_times_mean_free_path_along_best_axis_1e-16_ohm_m2": 37.2, "resistivity_times_mean_free_path_along_worst_axis_1e-16_ohm_m2": 44.4}, "ground_state": {"method": "r²SCAN", "program": "dft", "energy_above_hull_meV_per_atom": 55, "magnetic_order": "none"}, "notes_on_the_results": {"notes": ["The plasma frequency is 1.93 eV along a, 1.89 along c and 1.84 along b, with a root mean square of 1.89. On their own k-mesh, these sums have 0.33 states per eV and atom at the Fermi level.", "The resistivity times λ is 37.2 × 10⁻¹⁶ Ω m² along a, 38.5 along b and 44.4 along c, with a harmonic mean of 39.8."]}, "run_times": {"this_property": ["r²SCAN single point with band energies, 5 runs (18 atoms, 144 k-points): from 19 s (bands at 58 k-points) to 38 s (bands at 290 k-points) on 16 vCPUs, summing to 2.2 min.", "BoltzTraP2, band interpolation and Boltzmann transport, 3 runs (18 atoms, 10 bands): from 3 s (58 irreducible k-points) to 3 s (290 irreducible k-points) on 4 vCPUs (AMD EPYC), summing to 9 s.", "Together these used 36 vCPU-minutes."]}}